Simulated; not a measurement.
{"material": "amorphous SiO₂/largely crystalline HfO₂ with an oxide layer of Mo, at 3.6×10¹⁴ cations/cm²", "family": "thinner and thicker dipole layers between amorphous silica and largely crystalline hafnia", "design": {"dopant": "Mo", "codopant": null, "share": 50, "cations": 4}, "added_cations_1e14_per_cm2": {"Mo": 3.63}, "method": "Learned potentials made this structure. NEP89 quenched the two films, and PET-MAD relaxed them, and then, with every mass set to 25 u, melted the middle of the stack at 5000 K, held it at 3200 K for 4.5 ps, cooled it to 1400 K in 9 ps and then to 100 K, and relaxed it. r²SCAN at 500 eV (PAW, Γ point, dipole correction) then relaxed it for up to 12 steps, towards 0.12 eV/Å. Atoms tagged 0 stayed where the potentials put them, and those tagged 2 moved as one body. The undoped stacks' and crystalline oxides' values were calculated beforehand in the DFT code, with the same PAW files. A threshold shift is the vacuum step of a blank, which is the same stack with a layer of HfO₂, less this stack's. The blank's layer has as many cations as this one. What HSE06 adds to the blank is taken from a blank with eight. No cell was tested for whether bonds still join the silica to the hafnia.", "check_against_measurements": "At this dose the method failed its check. With La, Al and Y, mean shifts from the blank were 0.165 V off, where predicting no shift gives 0.166, though the three came out in the measured order. From the stack with no layer, which wasn't the check's zero, they were 0.05 V off. The measured values were interpolated or scaled from other doses, and the other elements and quantities are unchecked at this one. No measured shift was compared for Mo.", "limits": "There is no silicon channel, gate metal or fixed charge, and the layer was put at the interface by hand. The potentials have no explicit long-range electrostatics. PET-MAD's energies favour large dipoles more than r²SCAN's do, so it probably exaggerates differences between layers. The slab's free faces can set its gap. The melt's height is fixed by an assumed volume for each oxide, which the added thickness mostly repeats.", "note": "This is one small glass. Its step scatters from glass to glass by 0.6 to 1.2 V, depending on the layer, so only the mean of many is a prediction. A state's shares are as the DFT code divides it among the atoms, and another division would give other shares.", "zero_of_the_shifts": "The blank only adds HfO₂ to HfO₂, which should shift nothing, yet its vacuum step lies 0.21 ± 0.05 V from that of the stack with no layer, for an unknown cause. So the zero of these shifts is unsure by about that much, and those from the blank were mostly more negative than the measured ones. This layer's mean shift is negative from the blank and positive from the stack with no layer, so the calculation doesn't show which way it moves a threshold.", "r2SCAN": {"vacuum_step_hafnia_less_silica_eV": -1.485, "slab_gap_eV": 2.149, "highest_filled_state_shares": {"Si": 0.0, "O": 0.93, "Hf": 0.05, "Mo": 0.03}, "lowest_empty_state_shares": {"Si": 0.0, "O": 0.36, "Hf": 0.03, "Mo": 0.61}, "threshold_shift_V": 0.797, "largest_force_left_eV_per_angstrom": 0.098, "dopants": {"Mo": {"effective_coordination_number": 4.25, "oxygen_bond_angstrom": 1.818, "share_of_its_oxygens_on_Si": 0.11, "share_of_its_oxygens_on_Hf": 0.72}}, "Si_O_Si_bridges": 46, "oxygens_on_one_Si": 4, "O_O_bonds": 0}, "structure_from_the_learned_potentials": {"cell_angstrom": [10.5, 10.5, 29.0], "elements": "Si O O O O O O O O O Si O Si O O Si Si Si O O O O Si O O O O O Si O O Si O O O Si Si O O O O O O O O Si O Si O O Si Si Si O Si Si Si Si O O Si O O Si O O O Si O O Si O O O Hf Hf Hf O O Hf Hf O O O O Hf O O O Hf O O Hf O O O Hf O O Hf Hf Hf O Hf O O O O Hf O Hf O O O Hf Hf O O O O Hf O Hf O Hf O O O O Hf O O O O O O O Hf O O O O Hf Hf O O Mo O O O O O Mo O Mo O O O Mo O", "tags": "1011111110001011000010010010010011111100010010001011111110001100110001112112111111112222111212121212212112212222211121222121221212221121112112221111111111111111", "positions_angstrom": [[7.295, 2.534, 12.443], [1.604, 3.578, 8.73], [9.128, 1.656, 9.593], [0.528, 2.921, 10.949], [10.089, 6.902, 11.803], [8.092, 9.853, 10.104], [6.819, 1.195, 11.655], [6.133, 3.568, 12.792], [5.564, 9.462, 10.599], [5.848, 6.997, 9.093], [1.526, 3.075, 7.197], [8.261, 9.441, 5.466], [9.632, 2.157, 11.032], [1.726, 1.472, 7.132], [0.572, 7.644, 9.542], [0.509, 7.573, 12.951], [8.939, 3.014, 6.112], [4.393, 4.19, 7.139], [9.164, 0.213, 7.589], [5.529, 4.785, 6.081], [3.749, 0.747, 10.576], [5.599, 0.946, 6.294], [9.341, 0.075, 5.971], [10.312, 7.209, 14.352], [7.541, 5.536, 7.65], [2.897, 3.779, 6.533], [3.819, 2.7, 12.133], [0.413, 10.182, 5.709], [8.28, 0.438, 8.909], [2.037, 7.036, 12.735], [4.138, 5.215, 8.372], [7.196, 8.347, 6.098], [10.292, 5.166, 9.745], [7.291, 5.787, 15.937], [0.78, 10.143, 10.418], [0.707, 0.014, 12.001], [1.438, 9.003, 9.487], [8.514, 3.171, 11.625], [1.435, 9.415, 7.949], [3.192, 10.084, 6.061], [8.231, 4.339, 5.409], [9.882, 0.951, 12.104], [5.116, 2.912, 7.835], [6.744, 0.899, 8.624], [8.429, 6.902, 9.8], [7.1, 5.345, 6.091], [7.702, 2.66, 7.136], [7.386, 6.855, 8.594], [2.971, 8.858, 9.963], [7.171, 6.848, 5.41], [1.021, 4.181, 10.094], [4.805, 5.866, 9.693], [3.556, 1.108, 12.15], [7.918, 2.321, 13.966], [4.213, 9.89, 9.85], [9.966, 6.673, 10.223], [6.923, 10.082, 11.232], [1.708, 10.411, 6.693], [7.702, 8.119, 7.627], [9.097, 1.572, 5.32], [4.774, 3.995, 12.051], [3.954, 5.173, 12.804], [4.488, 10.1, 8.29], [6.295, 1.896, 7.433], [3.857, 6.69, 10.704], [2.011, 0.796, 12.532], [5.653, 8.899, 6.116], [4.717, 10.113, 6.681], [10.487, 3.394, 6.623], [2.042, 4.975, 11.031], [2.94, 6.03, 11.869], [5.271, 4.564, 10.586], [4.694, 5.893, 23.68], [1.024, 5.877, 20.093], [5.718, 7.134, 15.852], [6.132, 9.396, 22.153], [10.397, 2.512, 18.139], [8.916, 7.469, 17.81], [9.516, 9.517, 16.397], [8.057, 0.564, 19.631], [2.168, 7.64, 19.592], [5.316, 9.173, 16.212], [6.394, 2.367, 20.018], [8.908, 9.174, 19.514], [2.252, 5.895, 23.628], [0.882, 2.395, 22.148], [9.944, 9.395, 23.679], [5.018, 0.646, 21.862], [3.476, 6.029, 19.578], [5.449, 2.332, 18.24], [7.534, 8.045, 14.846], [10.267, 7.645, 21.865], [5.762, 9.459, 14.027], [5.019, 7.644, 21.866], [4.394, 5.965, 16.662], [10.268, 4.146, 21.864], [7.632, 7.561, 19.498], [2.252, 2.396, 23.621], [1.386, 9.755, 17.545], [8.798, 4.144, 23.256], [6.135, 2.395, 22.158], [7.808, 4.119, 19.608], [9.944, 5.894, 23.679], [5.287, 9.532, 18.194], [5.028, 7.675, 14.088], [5.018, 4.144, 21.865], [2.294, 0.643, 21.666], [8.951, 2.418, 19.731], [0.883, 5.896, 22.153], [2.252, 9.399, 23.626], [3.546, 4.143, 23.254], [7.503, 2.398, 23.635], [7.546, 4.14, 21.672], [6.1, 7.502, 18.072], [2.251, 4.278, 19.573], [5.034, 5.562, 18.449], [7.546, 0.65, 21.673], [3.971, 3.674, 18.673], [7.545, 7.645, 21.672], [4.693, 9.394, 23.677], [3.546, 0.643, 23.251], [6.421, 9.38, 19.963], [6.132, 5.894, 22.155], [6.012, 2.375, 16.189], [3.547, 7.643, 23.255], [7.503, 9.398, 23.626], [3.587, 8.842, 18.92], [2.296, 4.146, 21.667], [1.612, 1.741, 17.585], [8.797, 7.644, 23.256], [9.946, 2.394, 23.677], [10.267, 0.644, 21.861], [1.011, 4.453, 18.002], [6.388, 5.854, 20.063], [4.693, 2.392, 23.68], [4.13, 0.804, 18.559], [6.796, 0.639, 18.027], [2.153, 0.515, 19.038], [7.503, 5.896, 23.628], [7.246, 0.063, 15.182], [9.1, 4.168, 17.995], [2.295, 7.644, 21.671], [0.883, 9.395, 22.152], [8.798, 0.644, 23.256], [1.16, 9.392, 20.046], [0.528, 9.178, 12.864], [10.039, 5.842, 17.962], [6.46, 4.13, 18.12], [8.201, 5.717, 13.412], [9.886, 5.741, 16.239], [8.9, 5.902, 19.633], [0.806, 7.376, 18.068], [8.535, 6.574, 14.808], [1.26, 2.421, 19.951], [7.554, 1.696, 15.616], [7.142, 9.322, 12.606], [9.025, 1.973, 16.549], [9.931, 0.529, 18.583], [10.208, 9.196, 17.884], [4.51, 0.262, 13.172]]}, "structure_after_r2SCAN": {"cell_angstrom": [10.5, 10.5, 29.0], "elements": "Si O O O O O O O O O Si O Si O O Si Si Si O O O O Si O O O O O Si O O Si O O O Si Si O O O O O O O O Si O Si O O Si Si Si O Si Si Si Si O O Si O O Si O O O Si O O Si O O O Hf Hf Hf O O Hf Hf O O O O Hf O O O Hf O O Hf O O O Hf O O Hf Hf Hf O Hf O O O O Hf O Hf O O O Hf Hf O O O O Hf O Hf O Hf O O O O Hf O O O O O O O Hf O O O O Hf Hf O O Mo O O O O O Mo O Mo O O O Mo O", "tags": "1011111110001011000010010010010011111100010010001011111110001100110001112112111111112222111212121212212112212222211121222121221212221121112112221111111111111111", "positions_angstrom": [[7.318, 2.387, 12.504], [1.604, 3.578, 8.73], [9.147, 1.611, 9.639], [0.583, 2.805, 10.967], [10.119, 6.914, 11.772], [8.091, 9.818, 10.086], [6.832, 1.06, 11.71], [6.189, 3.479, 12.77], [5.58, 9.365, 10.562], [5.848, 6.997, 9.093], [1.526, 3.075, 7.197], [8.261, 9.441, 5.466], [9.693, 2.031, 11.09], [1.726, 1.472, 7.132], [0.608, 7.498, 9.444], [0.524, 7.443, 12.997], [8.939, 3.014, 6.112], [4.393, 4.19, 7.139], [9.164, 0.213, 7.589], [5.529, 4.785, 6.081], [3.703, 0.566, 10.62], [5.599, 0.946, 6.294], [9.341, 0.075, 5.971], [10.315, 6.946, 14.364], [7.541, 5.536, 7.65], [2.897, 3.779, 6.533], [3.921, 2.509, 12.166], [0.413, 10.182, 5.709], [8.28, 0.438, 8.909], [2.048, 6.897, 12.775], [4.138, 5.215, 8.372], [7.196, 8.347, 6.098], [10.246, 5.057, 9.841], [7.295, 5.396, 15.829], [0.843, 9.901, 10.518], [0.758, -0.158, 12.079], [1.469, 8.868, 9.448], [8.592, 3.007, 11.765], [1.435, 9.415, 7.949], [3.192, 10.084, 6.061], [8.231, 4.339, 5.409], [9.946, 0.799, 12.125], [5.116, 2.912, 7.835], [6.744, 0.899, 8.624], [8.451, 6.877, 9.783], [7.1, 5.345, 6.091], [7.702, 2.66, 7.136], [7.386, 6.855, 8.594], [3.021, 8.683, 9.846], [7.171, 6.848, 5.41], [1.015, 4.099, 10.122], [4.827, 5.824, 9.706], [3.596, 0.924, 12.198], [7.841, 2.102, 14.058], [4.219, 9.772, 9.825], [9.981, 6.607, 10.205], [6.927, 9.962, 11.232], [1.708, 10.411, 6.693], [7.702, 8.119, 7.627], [9.097, 1.572, 5.32], [4.806, 3.852, 12.032], [3.951, 4.99, 12.81], [4.488, 10.1, 8.29], [6.295, 1.896, 7.433], [3.906, 6.606, 10.779], [2.048, 0.654, 12.606], [5.653, 8.899, 6.116], [4.717, 10.113, 6.681], [10.487, 3.394, 6.623], [2.059, 4.897, 11.026], [2.967, 5.906, 11.902], [5.265, 4.476, 10.572], [4.735, 5.317, 23.785], [1.111, 5.314, 20.25], [5.715, 6.736, 15.839], [6.174, 8.82, 22.258], [10.41, 1.947, 18.2], [8.856, 6.881, 17.832], [9.48, 8.959, 16.506], [8.068, 0.012, 19.724], [2.148, 7.076, 19.684], [5.341, 8.748, 16.302], [6.405, 1.828, 20.119], [8.907, 8.596, 19.578], [2.293, 5.319, 23.734], [0.923, 1.819, 22.253], [9.986, 8.819, 23.785], [5.059, 0.07, 21.967], [3.48, 5.503, 19.559], [5.448, 1.796, 18.346], [7.513, 7.699, 14.795], [10.308, 7.069, 21.97], [5.752, 9.144, 14.027], [5.06, 7.068, 21.971], [4.457, 5.497, 16.663], [10.309, 3.57, 21.969], [7.617, 6.999, 19.587], [2.293, 1.819, 23.726], [1.366, 9.16, 17.636], [8.84, 3.568, 23.362], [6.177, 1.819, 22.263], [7.811, 3.58, 19.698], [9.986, 5.318, 23.784], [5.282, 9.006, 18.295], [5.004, 7.364, 14.103], [5.059, 3.568, 21.97], [2.335, 0.067, 21.771], [8.958, 1.891, 19.776], [0.924, 5.32, 22.259], [2.293, 8.823, 23.731], [3.587, 3.566, 23.359], [7.544, 1.822, 23.741], [7.587, 3.564, 21.778], [6.109, 6.986, 18.14], [2.257, 3.732, 19.661], [5.048, 5.042, 18.453], [7.587, 0.074, 21.778], [3.98, 3.156, 18.724], [7.586, 7.069, 21.777], [4.734, 8.818, 23.782], [3.587, 0.067, 23.356], [6.431, 8.808, 20.068], [6.174, 5.318, 22.26], [6.011, 1.87, 16.306], [3.588, 7.067, 23.36], [7.544, 8.822, 23.731], [3.54, 8.352, 19.013], [2.337, 3.57, 21.772], [1.612, 1.159, 17.677], [8.838, 7.068, 23.361], [9.988, 1.817, 23.782], [10.308, 0.068, 21.967], [0.941, 3.935, 18.128], [6.386, 5.298, 20.143], [4.735, 1.816, 23.785], [4.134, 0.28, 18.661], [6.792, 0.09, 18.157], [2.165, -0.08, 19.125], [7.544, 5.32, 23.733], [7.257, -0.304, 15.148], [9.05, 3.633, 17.954], [2.336, 7.068, 21.776], [0.924, 8.819, 22.257], [8.84, 0.068, 23.361], [1.146, 8.82, 20.15], [0.553, 9.054, 13.023], [9.928, 5.271, 17.889], [6.482, 3.597, 18.198], [8.259, 5.486, 13.288], [9.86, 5.274, 16.152], [8.92, 5.338, 19.672], [0.726, 6.773, 18.205], [8.548, 6.252, 14.742], [1.29, 1.855, 20.038], [7.559, 1.307, 15.648], [7.103, 9.122, 12.577], [9.043, 1.452, 16.59], [9.93, -0.03, 18.684], [10.194, 8.618, 17.976], [4.539, 0.022, 13.193]]}, "run_times": ["melt and quench of 2 cells with the learned potential PET-MAD, 64 runs (160 atoms): 2,015 to 5,347 s each on 4 vCPUs (AMD EPYC, Intel Xeon).", "r²SCAN relaxation, 128 runs (160 atoms): 120 to 696 s each on 16 vCPUs (AMD EPYC, Intel Xeon).", "HSE06 single point, 4 runs (160 atoms): 704 to 788 s each on 16 vCPUs (AMD EPYC, Intel Xeon)."]}